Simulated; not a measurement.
{"formula": "Sc", "space_group": "P6_3/mmc", "property": "surface energy and work function", "of": {"face": "(1 0 -1 1)", "termination": "Sc, with Sc at 0.42 Å beneath it as cut"}, "method": {"name": "r²SCAN on a slab", "program": "dft", "known_error": "In our r²SCAN tests on four faces of Fe and Ni, work functions were 0.25 to 1.0 eV too low, and Fe's mean surface energy matched measurement; other magnets' are untested."}, "notes": ["The slab was started in the crystal's magnetic order, and no other was tried at the face.", "The surface stress is rough: in our test on one face of a metal, it went from 0.8 to 1.9 N/m with the mesh and the thickness.", "The moments are sizes, for each element's outermost atoms, however deep those lie. Each is within a sphere whose radius is about 0.4 of its atom's shortest bond, so a change in that bond at the face changes the value by that alone.", "The cut breaks 35.2 Sc–Sc (3.27 to 3.29 Å) bonds per nm², for the two new faces together.", "The slab is bare and stoichiometric. A learned potential (PET-OMat) chose its cut and starting positions, from which r²SCAN relaxed it. A reconstruction may have been missed, and no other thickness was tried.", "The remaining notes are on the crystal's structure and ground state.", "r²SCAN can give a metal moments that are too large, or that the real one lacks, and can choose the wrong order."], "structure": {"cell": {"a": 3.287, "c": 5.333}, "sites": [["Sc", "2c", "1/3", "2/3", 0.25]], "relaxed_in": "r²SCAN", "starting_structure": "a measured one from the Crystallography Open Database", "slab": {"atoms": 12, "thickness_A": 15.1, "surface_cell": {"a": 3.29, "b": 6.26, "gamma": 74.8}}}, "values": {"surface_energy_J_per_m2": 1.27, "work_function_eV": 3.33, "tensile_surface_stress_averaged_over_directions_N_per_m": 0.4, "outer_atoms_move_out_from_slab_middle_A": {"Sc": -0.12}, "moment_within_spheres_of_topmost_atoms_μB": {"Sc": 0.6}, "their_moment_within_spheres_in_the_crystal_μB": {"Sc": 0.45}}, "measured": ["The measured work function is 3.5 ± 0.15 eV, at room temperature, by photoelectric yield, on a polycrystalline film (Eastman, Physical Review B, 1970).", "A measured value depends on the face, and on how clean and flat the surface was.", "Measured on Sc (P63/mmc): work function 3.5 eV.", "Measured on Sc (hcp, P63/mmc): work function 3.5 eV."], "ground_state": {"method": "r²SCAN", "program": "dft", "energy_above_hull_meV_per_atom": 0, "magnetic_order": "ferromagnetic"}, "run_times": {"this_property": ["The learned potential PET-OMat, first guess at the structure, which DFT may not use (2 atoms): 10 s on 4 vCPUs (Intel Xeon).", "The learned potential PET-OMat, screening and relaxations of candidate slabs, 3 runs (at most 96 atoms): from 16 s (1 face) to 34 s (12 faces) on 16 vCPUs, summing to 70 s.", "r²SCAN relaxation in a fixed cell, 3 runs (spin-polarised, cell with vacuum, 4 steps): from 11 s (6 atoms, 121 k-points) to 50 s (12 atoms, 66 k-points) on 16 vCPUs (AMD EPYC), summing to 97 s.", "r²SCAN single point, 4 runs (spin-polarised): from 13 s (2 atoms, 3,757 k-points) to 73 s (2 atoms, 3,978 k-points) on 4 vCPUs (AMD EPYC), summing to 2.6 min.", "r²SCAN single point, 2 runs (spin-polarised, cell with vacuum): 49 s (10 atoms, 187 k-points) and 77 s (12 atoms, 153 k-points) on 16 vCPUs (AMD EPYC).", "Together these used 89 vCPU-minutes.", "These runs were for 3 cuts of its faces together."]}}